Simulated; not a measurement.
{"formula": "Ca4Cu3In", "space_group": "Pmm2", "property": "Bader charges", "method": {"name": "r²SCAN, with Bader's analysis of the density", "program": "our DFT code", "known_error": "In our tests on over 100 crystals, our DFT code's and VASP's mean charges of an element differed by 0.01 e in the median, and by about 0.3 e at most, in perchlorates, where our DFT code's match a calculation with all the electrons."}, "notes": ["A Bader charge is not an oxidation state: in a salt it's usually smaller, and in an alloy it also counts how the atoms share the space.", "Our own script averages the atoms' charges, and gives any maximum of the density on a bond between two like atoms of a non-metal or metalloid to those atoms.", "Electrons between the atoms, as in an electride, count as an atom's unless the density has a maximum there."], "values": {"mean_charges_e": {"Ca": 1.31, "Cu": -1.29, "In": -1.35}, "mean_basin_volumes_Å3": {"Ca": 16.6, "Cu": 32.3, "In": 40.8}}, "structure": {"cell": {"a": 4.173, "b": 4.359, "c": 11.207}, "sites": [["Ca", "1a", 0, 0, 0], ["Ca", "1b", 0, 0.5, 0.3123], ["Ca", "1c", 0.5, 0, 0.5173], ["Ca", "1d", 0.5, 0.5, 0.7861], ["Cu", "1a", 0, 0, 0.7058], ["Cu", "1b", 0, 0.5, 0.5993], ["Cu", "1c", 0.5, 0, 0.2284], ["In", "1d", 0.5, 0.5, 0.0911]], "relaxed_in": "r²SCAN", "starting_structure": "a calculated one from the Alexandria database"}, "ground_state": {"method": "r²SCAN", "program": "our DFT code", "energy_above_hull_meV_per_atom": 77, "magnetic_order": "none"}, "run_times": {"this_property": ["Our DFT code, r²SCAN single point with Bader charges (8 atoms, 432 k-points): 48 s on 4 vCPUs (AMD EPYC)."]}}